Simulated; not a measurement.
{"formula": "PrFe4P12", "space_group": "Im-3", "property": "the elastic constants, and the bulk, shear and Young's moduli", "method": {"name": "small strains, starting from the crystal as relaxed in RPBE", "program": "our DFT code", "run_in": "RPBE", "as_run": ["Our DFT code strained the relaxed crystal, in RPBE."], "in_general": "The cell is strained slightly along each independent direction, its atoms are relaxed, and the elastic constants are read from the stresses, in the ground state's own method and magnetic order. The moduli are Hill's means for a dense polycrystal at 0 K. They say how a perfect crystal gives at first, and nothing of when it yields or breaks. Our DFT code, VASP or ABINIT gives the forces and stresses, and our own scripts fit the constants to them. Outside our DFT code they also relax the atoms, and they correct VASP's stress for its cutoff.", "caveats": ["Our PAW files hold the 4f electrons of Pr in the core, as those of a trivalent ion, so its 4f moments and levels are left out unless a method treats that shell by name."]}, "notes": ["Our DFT code strained the relaxed crystal, in RPBE."], "structure": {"cell": {"a": 7.869}, "sites": [["Pr", "2a", 0, 0, 0], ["Fe", "8c", 0.25, 0.25, 0.25], ["P", "24g", 0, 0.1515, 0.3534]], "relaxed_in": "RPBE", "starting_structure": "a measured one from the Crystallography Open Database"}, "values": {"bulk_modulus_in_GPa": 148, "shear_modulus_in_GPa": 113, "Young's_modulus_in_GPa": 271}, "notes_on_the_results": {"notes": ["Elastic constants in GPa (atoms relaxed under strains of about 2%): C₁₁ = 306, C₁₂ = 68.9, C₄₄ = 110.", "A polycrystal, by Hill's mean: bulk modulus 148 GPa, shear modulus 113 GPa, Young's modulus 271 GPa, Poisson's ratio 0.19."]}, "run_times": {"this_calculation": ["Our DFT code, RPBE relaxation in a fixed cell for the elastic constants, 2 runs (17 atoms, 10×10×10 k-mesh): 2.0 min (4 steps) and 2.1 min (5 steps) on 16 vCPUs."]}}